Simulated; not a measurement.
{"material": "amorphous Hf₀.₉Be₀.₁O₁.₉ on GaN", "family": "amorphous insulators on GaN and silicon carbide", "design": {"channel": "GaN", "host": "Hf", "guest": "Be", "share": 0.1, "nitrogen": 0}, "what": "one periodic stack of amorphous Hf₀.₉Be₀.₁O₁.₉ and GaN(0001), with two interfaces", "formula": "Be4Ga120Hf33H18N120O79", "method": "Quenched from the melt with the learned potential PET-MAD, and partly relaxed in r²SCAN with the channel's inner planes held. The barriers use this stack's line-up, HSE06 edges for the channel, and dielectric-dependent PBE0 edges for the vibrating glass. The channel is two mirrored halves, whose backs are capped with hydrogen and face each other across a gap.", "check_against_measurements": {"summary": "Barriers for holes were compared with 18 photoemission values from three groups, mostly of simple oxides on GaN. A change of insulator within one group's values was 0.63 eV off, against 1.03 eV for predicting no change, but among the metal oxides alone it was hardly better than predicting no change. Barriers for electrons failed the same check (1.6 eV off, no better than no change), and oxynitrides, the interface's own dipole and the other properties are unchecked.", "properties": {"barrier for holes": {"bar": "missed, with an error in a change of 0.63 eV, where 0.5 was allowed and predicting no change gives 1.03", "least_change_taken_as_resolved": "0.65 eV"}}, "failed": {"barrier for electrons": "an error in a change of 1.63 eV, against a bar of 0.50 and 1.60 for predicting no change"}}, "known_limit": "Against 12 measured cases on GaN and SiC, ten of this method's conduction edges were within about 0.8 eV, as often high as low. MgO's was about 3 eV too low, and that of an oxide of Al and Ti 1.5 eV too high. So a change in the barrier for electrons between insulators was no better than predicting none.", "caveats": ["By our own rule, a cell is partly crystallised if its cations' strongest Bragg peak is over half a perfect crystal's. Glassy ones have 0.15 to 0.4 of it, and some lie between.", "The hybrid's gaps of these glasses can miss those of real films by about 2 eV either way. Silica's is 9.9 eV against a measured 8.9 (Afanas'ev and Stesmans, 2000), and MgO's barriers on GaN are 2.3 eV for holes and 0.1 for electrons, against a measured 1.2 and 2.8 (Supardan and colleagues, 2019)."], "against_photoemission": "This very pair wasn't compared. In the check's HfO₂ on GaN, the barrier for holes is 0.31 eV above the median of 2 series of measurements (whose values span 1.3 eV). This design may miss by another amount.", "quench_ps": 13.8, "partly_crystallised": false, "strongest_bragg_peak_of_the_cations": 0.33, "barriers_ev": {"electrons": 1.825, "holes": 1.108}, "r2scan_gap_at_one_k_point_ev": 2.328, "largest_force_left_ev_angstrom": 0.077, "structure_from_learned_potential": {"lattice_angstrom": [[9.567, 5.524, 0.0], [-9.567, 5.524, 0.0], [0.0, 0.0, 44.853]], "sites_fractional": [["Ga", 0.9991, 0.4983, 0.6248], ["Ga", 0.1674, 0.836, 0.6269], ["Ga", 0.9959, 0.9974, 0.6246], ["Ga", 0.1636, 0.3302, 0.6236], ["Ga", 0.332, 0.6687, 0.6241], ["Ga", 0.3281, 0.1646, 0.6259], ["Ga", 0.4995, 0.4997, 0.6271], ["Ga", 0.6617, 0.8312, 0.6262], ["Ga", 0.4965, 0.0009, 0.6265], ["Ga", 0.6656, 0.331, 0.6252], ["Ga", 0.832, 0.6614, 0.6245], ["Ga", 0.8296, 0.1637, 0.6256], ["N", 0.1644, 0.6681, 0.6115], ["N", 0.3319, 0.0005, 0.6113], ["N", 0.1626, 0.164, 0.6108], ["N", 0.3325, 0.5001, 0.6116], ["N", 0.4982, 0.8349, 0.6115], ["N", 0.4968, 0.3318, 0.6123], ["N", 0.6659, 0.6664, 0.612], ["N", 0.8286, 0.9949, 0.6109], ["N", 0.6628, 0.1626, 0.6113], ["N", 0.8333, 0.4972, 0.6102], ["N", 0.999, 0.8315, 0.6113], ["N", 0.9972, 0.3312, 0.611], ["Ga", 0.1661, 0.6674, 0.5678], ["Ga", 0.3331, 0.9999, 0.5679], ["Ga", 0.1662, 0.1659, 0.5673], ["Ga", 0.3338, 0.5001, 0.5678], ["Ga", 0.5004, 0.8343, 0.5677], ["Ga", 0.4996, 0.3332, 0.5683], ["Ga", 0.6667, 0.667, 0.5681], ["Ga", 0.8326, 0.9991, 0.5677], ["Ga", 0.6661, 0.1657, 0.5679], ["Ga", 0.8335, 0.4997, 0.5672], ["Ga", 0.0004, 0.8332, 0.5678], ["Ga", 0.9993, 0.3329, 0.5675], ["N", 0.0, 0.5, 0.5534], ["N", 0.1667, 0.8333, 0.5534], ["N", 0.0, 0.0, 0.5534], ["N", 0.1667, 0.3333, 0.5534], ["N", 0.3333, 0.6667, 0.5534], ["N", 0.3333, 0.1667, 0.5534], ["N", 0.5, 0.5, 0.5534], ["N", 0.6667, 0.8333, 0.5534], ["N", 0.5, 0.0, 0.5534], ["N", 0.6667, 0.3333, 0.5534], ["N", 0.8333, 0.6667, 0.5534], ["N", 0.8333, 0.1667, 0.5534], ["Ga", 0.0, 0.5, 0.5097], ["Ga", 0.1667, 0.8333, 0.5097], ["Ga", 0.0, 0.0, 0.5097], ["Ga", 0.1667, 0.3333, 0.5097], ["Ga", 0.3333, 0.6667, 0.5097], ["Ga", 0.3333, 0.1667, 0.5097], ["Ga", 0.5, 0.5, 0.5097], ["Ga", 0.6667, 0.8333, 0.5097], ["Ga", 0.5, 0.0, 0.5097], ["Ga", 0.6667, 0.3333, 0.5097], ["Ga", 0.8333, 0.6667, 0.5097], ["Ga", 0.8333, 0.1667, 0.5097], ["N", 0.1667, 0.6667, 0.4955], ["N", 0.3333, 1.0, 0.4955], ["N", 0.1667, 0.1667, 0.4955], ["N", 0.3333, 0.5, 0.4955], ["N", 0.5, 0.8333, 0.4955], ["N", 0.5, 0.3333, 0.4955], ["N", 0.6667, 0.6667, 0.4955], ["N", 0.8333, 1.0, 0.4955], ["N", 0.6667, 0.1667, 0.4955], ["N", 0.8333, 0.5, 0.4955], ["N", 0.0, 0.8333, 0.4955], ["N", 1.0, 0.3333, 0.4955], ["Ga", 0.1667, 0.6667, 0.4518], ["Ga", 0.3333, 1.0, 0.4518], ["Ga", 0.1667, 0.1667, 0.4518], ["Ga", 0.3333, 0.5, 0.4518], ["Ga", 0.5, 0.8333, 0.4518], ["Ga", 0.5, 0.3333, 0.4518], ["Ga", 0.6667, 0.6667, 0.4518], ["Ga", 0.8333, 1.0, 0.4518], ["Ga", 0.6667, 0.1667, 0.4518], ["Ga", 0.8333, 0.5, 0.4518], ["Ga", 0.0, 0.8333, 0.4518], ["Ga", 1.0, 0.3333, 0.4518], ["N", 0.0, 0.5, 0.4376], ["N", 0.1667, 0.8333, 0.4376], ["N", 0.0, 0.0, 0.4376], ["N", 0.1667, 0.3333, 0.4376], ["N", 0.3333, 0.6667, 0.4376], ["N", 0.3333, 0.1667, 0.4376], ["N", 0.5, 0.5, 0.4376], ["N", 0.6667, 0.8333, 0.4376], ["N", 0.5, 0.0, 0.4376], ["N", 0.6667, 0.3333, 0.4376], ["N", 0.8333, 0.6667, 0.4376], ["N", 0.8333, 0.1667, 0.4376], ["Ga", 0.0, 0.5, 0.3939], ["Ga", 0.1667, 0.8333, 0.3939], ["Ga", 0.0, 0.0, 0.3939], ["Ga", 0.1667, 0.3333, 0.3939], ["Ga", 0.3333, 0.6667, 0.3939], ["Ga", 0.3333, 0.1667, 0.3939], ["Ga", 0.5, 0.5, 0.3939], ["Ga", 0.6667, 0.8333, 0.3939], ["Ga", 0.5, 0.0, 0.3939], ["Ga", 0.6667, 0.3333, 0.3939], ["Ga", 0.8333, 0.6667, 0.3939], ["Ga", 0.8333, 0.1667, 0.3939], ["N", 0.1667, 0.6667, 0.3797], ["N", 0.3333, 1.0, 0.3797], ["N", 0.1667, 0.1667, 0.3797], ["N", 0.3333, 0.5, 0.3797], ["N", 0.5, 0.8333, 0.3797], ["N", 0.5, 0.3333, 0.3797], ["N", 0.6667, 0.6667, 0.3797], ["N", 0.8333, 1.0, 0.3797], ["N", 0.6667, 0.1667, 0.3797], ["N", 0.8333, 0.5, 0.3797], ["N", 0.0, 0.8333, 0.3797], ["N", 1.0, 0.3333, 0.3797], ["H", 0.3333, 1.0, 0.3569], ["H", 0.1667, 0.1667, 0.3569], ["H", 0.3333, 0.5, 0.3569], ["H", 0.5, 0.8333, 0.3569], ["H", 0.6667, 0.6667, 0.3569], ["H", 0.6667, 0.1667, 0.3569], ["H", 0.8333, 0.5, 0.3569], ["H", 0.0, 0.8333, 0.3569], ["H", 1.0, 0.3333, 0.3569], ["Ga", 0.0014, 0.498, 0.9998], ["Ga", 0.1724, 0.8366, 0.0015], ["Ga", 0.0088, 0.0038, 0.0018], ["Ga", 0.17, 0.3355, 0.9988], ["Ga", 0.3393, 0.6737, 0.9961], ["Ga", 0.3341, 0.1673, 0.0022], ["Ga", 0.4997, 0.5005, 0.9975], ["Ga", 0.6636, 0.8353, 1.0], ["Ga", 0.5016, 0.0009, 0.0015], ["Ga", 0.672, 0.3387, 0.0017], ["Ga", 0.8405, 0.6702, 0.0018], ["Ga", 0.8389, 0.1705, 0.0], ["N", 0.1699, 0.6656, 0.0128], ["N", 0.3383, 0.0039, 0.016], ["N", 0.1706, 0.1724, 0.0151], ["N", 0.3347, 0.5047, 0.0126], ["N", 0.499, 0.8342, 0.0148], ["N", 0.5032, 0.3372, 0.0142], ["N", 0.6682, 0.6682, 0.0125], ["N", 0.8361, 0.0002, 0.0137], ["N", 0.6711, 0.1693, 0.0139], ["N", 0.8373, 0.5015, 0.0155], ["N", 0.0049, 0.8372, 0.0158], ["N", 0.0048, 0.3339, 0.0146], ["Ga", 0.1678, 0.666, 0.057], ["Ga", 0.3339, 0.0004, 0.0587], ["Ga", 0.1672, 0.1681, 0.0584], ["Ga", 0.3334, 0.501, 0.0566], ["Ga", 0.4991, 0.8324, 0.058], ["Ga", 0.5005, 0.3347, 0.0578], ["Ga", 0.6663, 0.6665, 0.0571], ["Ga", 0.8335, 0.9998, 0.0576], ["Ga", 0.6676, 0.1669, 0.0579], ["Ga", 0.8343, 0.5001, 0.0584], ["Ga", 0.0008, 0.834, 0.0586], ["Ga", 0.0012, 0.3336, 0.0578], ["N", 0.0, 0.5, 0.0722], ["N", 0.1667, 0.8333, 0.0722], ["N", 0.0, 0.0, 0.0722], ["N", 0.1667, 0.3333, 0.0722], ["N", 0.3333, 0.6667, 0.0722], ["N", 0.3333, 0.1667, 0.0722], ["N", 0.5, 0.5, 0.0722], ["N", 0.6667, 0.8333, 0.0722], ["N", 0.5, 0.0, 0.0722], ["N", 0.6667, 0.3333, 0.0722], ["N", 0.8333, 0.6667, 0.0722], ["N", 0.8333, 0.1667, 0.0722], ["Ga", 0.0, 0.5, 0.1158], ["Ga", 0.1667, 0.8333, 0.1158], ["Ga", 0.0, 0.0, 0.1158], ["Ga", 0.1667, 0.3333, 0.1158], ["Ga", 0.3333, 0.6667, 0.1158], ["Ga", 0.3333, 0.1667, 0.1158], ["Ga", 0.5, 0.5, 0.1158], ["Ga", 0.6667, 0.8333, 0.1158], ["Ga", 0.5, 0.0, 0.1158], ["Ga", 0.6667, 0.3333, 0.1158], ["Ga", 0.8333, 0.6667, 0.1158], ["Ga", 0.8333, 0.1667, 0.1158], ["N", 0.1667, 0.6667, 0.1301], ["N", 0.3333, 1.0, 0.1301], ["N", 0.1667, 0.1667, 0.1301], ["N", 0.3333, 0.5, 0.1301], ["N", 0.5, 0.8333, 0.1301], ["N", 0.5, 0.3333, 0.1301], ["N", 0.6667, 0.6667, 0.1301], ["N", 0.8333, 1.0, 0.1301], ["N", 0.6667, 0.1667, 0.1301], ["N", 0.8333, 0.5, 0.1301], ["N", 0.0, 0.8333, 0.1301], ["N", 1.0, 0.3333, 0.1301], ["Ga", 0.1667, 0.6667, 0.1737], ["Ga", 0.3333, 1.0, 0.1737], ["Ga", 0.1667, 0.1667, 0.1737], ["Ga", 0.3333, 0.5, 0.1737], ["Ga", 0.5, 0.8333, 0.1737], ["Ga", 0.5, 0.3333, 0.1737], ["Ga", 0.6667, 0.6667, 0.1737], ["Ga", 0.8333, 1.0, 0.1737], ["Ga", 0.6667, 0.1667, 0.1737], ["Ga", 0.8333, 0.5, 0.1737], ["Ga", 0.0, 0.8333, 0.1737], ["Ga", 1.0, 0.3333, 0.1737], ["N", 0.0, 0.5, 0.188], ["N", 0.1667, 0.8333, 0.188], ["N", 0.0, 0.0, 0.188], ["N", 0.1667, 0.3333, 0.188], ["N", 0.3333, 0.6667, 0.188], ["N", 0.3333, 0.1667, 0.188], ["N", 0.5, 0.5, 0.188], ["N", 0.6667, 0.8333, 0.188], ["N", 0.5, 0.0, 0.188], ["N", 0.6667, 0.3333, 0.188], ["N", 0.8333, 0.6667, 0.188], ["N", 0.8333, 0.1667, 0.188], ["Ga", 0.0, 0.5, 0.2316], ["Ga", 0.1667, 0.8333, 0.2316], ["Ga", 0.0, 0.0, 0.2316], ["Ga", 0.1667, 0.3333, 0.2316], ["Ga", 0.3333, 0.6667, 0.2316], ["Ga", 0.3333, 0.1667, 0.2316], ["Ga", 0.5, 0.5, 0.2316], ["Ga", 0.6667, 0.8333, 0.2316], ["Ga", 0.5, 0.0, 0.2316], ["Ga", 0.6667, 0.3333, 0.2316], ["Ga", 0.8333, 0.6667, 0.2316], ["Ga", 0.8333, 0.1667, 0.2316], ["N", 0.1667, 0.6667, 0.2459], ["N", 0.3333, 1.0, 0.2459], ["N", 0.1667, 0.1667, 0.2459], ["N", 0.3333, 0.5, 0.2459], ["N", 0.5, 0.8333, 0.2459], ["N", 0.5, 0.3333, 0.2459], ["N", 0.6667, 0.6667, 0.2459], ["N", 0.8333, 1.0, 0.2459], ["N", 0.6667, 0.1667, 0.2459], ["N", 0.8333, 0.5, 0.2459], ["N", 0.0, 0.8333, 0.2459], ["N", 1.0, 0.3333, 0.2459], ["H", 0.3333, 1.0, 0.2686], ["H", 0.1667, 0.1667, 0.2686], ["H", 0.3333, 0.5, 0.2686], ["H", 0.5, 0.8333, 0.2686], ["H", 0.6667, 0.6667, 0.2686], ["H", 0.6667, 0.1667, 0.2686], ["H", 0.8333, 0.5, 0.2686], ["H", 0.0, 0.8333, 0.2686], ["H", 1.0, 0.3333, 0.2686], ["O", 0.8333, 0.1376, 0.665], ["O", 0.698, 0.3361, 0.6645], ["O", 0.1095, 0.3288, 0.8053], ["Hf", 0.1461, 0.7285, 0.742], ["O", 0.7687, 0.9709, 0.8234], ["O", 0.8859, 0.6675, 0.9627], ["O", 0.6832, 0.4812, 0.7138], ["O", 0.8537, 0.8231, 0.9233], ["Hf", 0.5055, 0.1845, 0.9396], ["O", 0.8473, 0.3262, 0.7189], ["Hf", 1.0, 0.324, 0.9287], ["O", 0.5011, 0.013, 0.96], ["Hf", 0.8405, 0.9855, 0.9395], ["O", 0.8656, 0.1688, 0.9589], ["Hf", 0.9882, 0.82, 0.6893], ["O", 0.985, 0.1342, 0.9103], ["Hf", 0.8659, 0.0581, 0.8666], ["O", 0.0241, 0.6723, 0.9137], ["O", 0.3342, 0.1693, 0.961], ["Hf", 0.1805, 0.2038, 0.698], ["O", 0.0185, 0.4951, 0.6671], ["O", 0.1495, 0.9676, 0.7189], ["O", 0.4175, 0.2464, 0.9088], ["O", 0.1155, 0.8571, 0.7708], ["O", 0.1681, 0.8601, 0.668], ["O", 0.9669, 0.4494, 0.9599], ["Hf", 0.6721, 0.3874, 0.8046], ["O", 0.5143, 0.518, 0.6674], ["O", 0.4793, 0.3276, 0.7845], ["O", 0.6904, 0.5715, 0.7988], ["O", 0.1608, 0.5161, 0.919], ["O", 0.1316, 0.1089, 0.7711], ["Hf", 0.4766, 0.5151, 0.7883], ["Hf", 0.0405, 0.6274, 0.822], ["Hf", 0.5353, 0.3252, 0.7399], ["O", 0.9829, 0.5445, 0.8633], ["O", 0.4975, 0.6581, 0.8999], ["O", 0.7024, 0.9542, 0.9044], ["Hf", 0.5979, 0.0017, 0.8242], ["O", 0.3024, 0.1509, 0.667], ["Hf", 0.6178, 0.6205, 0.7018], ["O", 0.0983, 0.5907, 0.7806], ["O", 0.6386, 0.8319, 0.6687], ["O", 0.3705, 0.4535, 0.8265], ["Hf", 0.3486, 0.0399, 0.6974], ["Hf", 0.7181, 0.1666, 0.7452], ["O", 0.9868, 0.2884, 0.8679], ["Hf", 0.8347, 0.3404, 0.8621], ["O", 0.4318, 0.0188, 0.8446], ["Hf", 0.1886, 0.3183, 0.8499], ["O", 0.8515, 0.6488, 0.6657], ["O", 0.9809, 0.6685, 0.7174], ["Hf", 0.8275, 0.0024, 0.6926], ["Be", 0.9943, 0.8339, 0.791], ["O", 0.2062, 0.7574, 0.8463], ["O", 0.8639, 0.4214, 0.8178], ["Hf", 0.4492, 0.6325, 0.8507], ["Hf", 0.8422, 0.5089, 0.9345], ["Hf", 0.3499, 0.5235, 0.9304], ["Hf", 0.1621, 0.6433, 0.8873], ["O", 0.6711, 0.3465, 0.9592], ["Hf", 0.8375, 0.4601, 0.692], ["O", 0.3272, 0.6766, 0.6661], ["Hf", 0.4416, 0.1793, 0.8677], ["Hf", 0.2123, 0.1834, 0.9261], ["O", 0.8453, 0.3516, 0.9081], ["O", 0.6277, 0.313, 0.8486], ["O", 0.0314, 0.1132, 0.8391], ["O", 0.5046, 0.5033, 0.7412], ["O", 0.6551, 0.8717, 0.9596], ["O", 0.3033, 0.2192, 0.8529], ["O", 0.2506, 0.3486, 0.8998], ["O", 0.3496, 0.8165, 0.8951], ["O", 0.9147, 0.2126, 0.7662], ["Be", 0.1391, 0.9962, 0.7535], ["O", 0.3279, 0.8527, 0.72], ["O", 0.2449, 0.5355, 0.8617], ["O", 0.6178, 0.0743, 0.7846], ["O", 0.3763, 0.6979, 0.9543], ["O", 0.3462, 0.2158, 0.7207], ["O", 0.9963, 0.1162, 0.7165], ["O", 0.4716, 0.8198, 0.845], ["O", 0.4664, 0.985, 0.6685], ["O", 0.9466, 0.7358, 0.8185], ["O", 0.8937, 0.8897, 0.788], ["O", 0.5312, 0.1461, 0.7239], ["Hf", 0.4848, 0.8397, 0.6947], ["O", 0.6997, 0.3314, 0.7645], ["Hf", 0.7632, 0.7702, 0.8224], ["Hf", 0.5109, 0.8961, 0.9251], ["O", 0.1912, 0.8599, 0.962], ["O", 0.1712, 0.331, 0.956], ["O", 0.7168, 0.534, 0.9067], ["O", 0.1373, 0.5508, 0.7271], ["O", 0.8314, 0.8534, 0.8651], ["Hf", 0.1868, 0.5045, 0.6874], ["Be", 0.3607, 0.8633, 0.8573], ["Be", 0.3678, 0.5183, 0.735], ["O", 0.9887, 0.9878, 0.6666], ["O", 0.727, 0.1288, 0.8559], ["O", 0.1611, 0.0041, 0.9078], ["O", 0.4715, 0.4935, 0.9571], ["O", 0.3149, 0.5226, 0.7683], ["O", 0.0268, 0.0117, 0.96], ["Hf", 0.0496, 0.8445, 0.9349], ["O", 0.1706, 0.3334, 0.6656], ["O", 0.6266, 0.6186, 0.8547], ["O", 0.8042, 0.8034, 0.7079], ["O", 0.2255, 0.3865, 0.7206], ["Hf", 0.9833, 0.1075, 0.7937], ["Hf", 0.7011, 0.6946, 0.8953], ["Hf", 0.1036, 0.4144, 0.7653], ["O", 0.5263, 0.0821, 0.9055], ["O", 0.4483, 0.6575, 0.7143], ["O", 0.6628, 0.9838, 0.7192], ["O", 0.5612, 0.7067, 0.8078]]}, "structure_after_r2scan": {"lattice_angstrom": [[9.567, 5.524, 0.0], [-9.567, 5.524, 0.0], [0.0, 0.0, 44.853]], "sites_fractional": [["Ga", 0.9993, 0.4986, 0.6248], ["Ga", 0.1676, 0.8365, 0.6268], ["Ga", 0.996, 0.9974, 0.6244], ["Ga", 0.1634, 0.3303, 0.6232], ["Ga", 0.3327, 0.6684, 0.6246], ["Ga", 0.3289, 0.1649, 0.6257], ["Ga", 0.5008, 0.5008, 0.6273], ["Ga", 0.6625, 0.8322, 0.6264], ["Ga", 0.4968, 0.001, 0.6267], ["Ga", 0.6664, 0.3315, 0.6252], ["Ga", 0.8329, 0.6622, 0.6246], ["Ga", 0.83, 0.1641, 0.6254], ["N", 0.1655, 0.6684, 0.6117], ["N", 0.3325, 0.0008, 0.6113], ["N", 0.1632, 0.1639, 0.6106], ["N", 0.3335, 0.5006, 0.6117], ["N", 0.4983, 0.8349, 0.6117], ["N", 0.4977, 0.3328, 0.6123], ["N", 0.667, 0.6675, 0.612], ["N", 0.8291, 0.9955, 0.6108], ["N", 0.6628, 0.1628, 0.6112], ["N", 0.8339, 0.498, 0.6103], ["N", 0.9995, 0.8318, 0.6112], ["N", 0.9971, 0.3317, 0.6107], ["Ga", 0.1663, 0.6674, 0.568], ["Ga", 0.3334, 0.0, 0.568], ["Ga", 0.1663, 0.1659, 0.5673], ["Ga", 0.3342, 0.5005, 0.5679], ["Ga", 0.5003, 0.8343, 0.568], ["Ga", 0.4997, 0.3335, 0.5684], ["Ga", 0.6668, 0.6672, 0.5682], ["Ga", 0.8325, 0.9991, 0.5677], ["Ga", 0.6658, 0.1658, 0.568], ["Ga", 0.8335, 0.4997, 0.5673], ["Ga", 0.0002, 0.8331, 0.5679], ["Ga", 0.999, 0.333, 0.5674], ["N", 0.0, 0.5, 0.5534], ["N", 0.1667, 0.8333, 0.5534], ["N", 0.0, 0.0, 0.5534], ["N", 0.1667, 0.3333, 0.5534], ["N", 0.3333, 0.6667, 0.5534], ["N", 0.3333, 0.1667, 0.5534], ["N", 0.5, 0.5, 0.5534], ["N", 0.6667, 0.8333, 0.5534], ["N", 0.5, 0.0, 0.5534], ["N", 0.6667, 0.3333, 0.5534], ["N", 0.8333, 0.6667, 0.5534], ["N", 0.8333, 0.1667, 0.5534], ["Ga", 0.0, 0.5, 0.5097], ["Ga", 0.1667, 0.8333, 0.5097], ["Ga", 0.0, 0.0, 0.5097], ["Ga", 0.1667, 0.3333, 0.5097], ["Ga", 0.3333, 0.6667, 0.5097], ["Ga", 0.3333, 0.1667, 0.5097], ["Ga", 0.5, 0.5, 0.5097], ["Ga", 0.6667, 0.8333, 0.5097], ["Ga", 0.5, 0.0, 0.5097], ["Ga", 0.6667, 0.3333, 0.5097], ["Ga", 0.8333, 0.6667, 0.5097], ["Ga", 0.8333, 0.1667, 0.5097], ["N", 0.1667, 0.6667, 0.4955], ["N", 0.3333, 1.0, 0.4955], ["N", 0.1667, 0.1667, 0.4955], ["N", 0.3333, 0.5, 0.4955], ["N", 0.5, 0.8333, 0.4955], ["N", 0.5, 0.3333, 0.4955], ["N", 0.6667, 0.6667, 0.4955], ["N", 0.8333, 1.0, 0.4955], ["N", 0.6667, 0.1667, 0.4955], ["N", 0.8333, 0.5, 0.4955], ["N", 0.0, 0.8333, 0.4955], ["N", 1.0, 0.3333, 0.4955], ["Ga", 0.1667, 0.6667, 0.4518], ["Ga", 0.3333, 1.0, 0.4518], ["Ga", 0.1667, 0.1667, 0.4518], ["Ga", 0.3333, 0.5, 0.4518], ["Ga", 0.5, 0.8333, 0.4518], ["Ga", 0.5, 0.3333, 0.4518], ["Ga", 0.6667, 0.6667, 0.4518], ["Ga", 0.8333, 1.0, 0.4518], ["Ga", 0.6667, 0.1667, 0.4518], ["Ga", 0.8333, 0.5, 0.4518], ["Ga", 0.0, 0.8333, 0.4518], ["Ga", 1.0, 0.3333, 0.4518], ["N", 0.0, 0.5, 0.4376], ["N", 0.1667, 0.8333, 0.4376], ["N", 0.0, 0.0, 0.4376], ["N", 0.1667, 0.3333, 0.4376], ["N", 0.3333, 0.6667, 0.4376], ["N", 0.3333, 0.1667, 0.4376], ["N", 0.5, 0.5, 0.4376], ["N", 0.6667, 0.8333, 0.4376], ["N", 0.5, 0.0, 0.4376], ["N", 0.6667, 0.3333, 0.4376], ["N", 0.8333, 0.6667, 0.4376], ["N", 0.8333, 0.1667, 0.4376], ["Ga", 0.0, 0.5, 0.3939], ["Ga", 0.1667, 0.8333, 0.3939], ["Ga", 0.0, 0.0, 0.3939], ["Ga", 0.1667, 0.3333, 0.3939], ["Ga", 0.3333, 0.6667, 0.3939], ["Ga", 0.3333, 0.1667, 0.3939], ["Ga", 0.5, 0.5, 0.3939], ["Ga", 0.6667, 0.8333, 0.3939], ["Ga", 0.5, 0.0, 0.3939], ["Ga", 0.6667, 0.3333, 0.3939], ["Ga", 0.8333, 0.6667, 0.3939], ["Ga", 0.8333, 0.1667, 0.3939], ["N", 0.1667, 0.6667, 0.3797], ["N", 0.3333, 1.0, 0.3797], ["N", 0.1667, 0.1667, 0.3797], ["N", 0.3333, 0.5, 0.3797], ["N", 0.5, 0.8333, 0.3797], ["N", 0.5, 0.3333, 0.3797], ["N", 0.6667, 0.6667, 0.3797], ["N", 0.8333, 1.0, 0.3797], ["N", 0.6667, 0.1667, 0.3797], ["N", 0.8333, 0.5, 0.3797], ["N", 0.0, 0.8333, 0.3797], ["N", 1.0, 0.3333, 0.3797], ["H", 0.3333, 1.0, 0.3569], ["H", 0.1667, 0.1667, 0.3569], ["H", 0.3333, 0.5, 0.3569], ["H", 0.5, 0.8333, 0.3569], ["H", 0.6667, 0.6667, 0.3569], ["H", 0.6667, 0.1667, 0.3569], ["H", 0.8333, 0.5, 0.3569], ["H", 0.0, 0.8333, 0.3569], ["H", 1.0, 0.3333, 0.3569], ["Ga", 0.0003, 0.4961, 0.9992], ["Ga", 0.1711, 0.8352, 0.0014], ["Ga", 0.0064, 0.0018, 0.0019], ["Ga", 0.1684, 0.334, 0.9984], ["Ga", 0.3376, 0.6725, 0.9962], ["Ga", 0.3322, 0.166, 0.0024], ["Ga", 0.4984, 0.4994, 0.9975], ["Ga", 0.6616, 0.8342, 1.0], ["Ga", 0.5006, 0.0006, 0.0016], ["Ga", 0.6704, 0.3376, 0.0018], ["Ga", 0.8391, 0.6688, 0.0019], ["Ga", 0.8386, 0.1699, 0.9994], ["N", 0.1684, 0.6641, 0.0128], ["N", 0.3369, 0.0027, 0.016], ["N", 0.1687, 0.1709, 0.0149], ["N", 0.3334, 0.5034, 0.0126], ["N", 0.4975, 0.8334, 0.0147], ["N", 0.5015, 0.336, 0.0142], ["N", 0.6669, 0.6674, 0.0125], ["N", 0.8346, 0.9995, 0.0136], ["N", 0.6711, 0.1689, 0.0138], ["N", 0.8367, 0.5002, 0.0154], ["N", 0.0039, 0.8358, 0.0158], ["N", 0.0039, 0.3326, 0.0143], ["Ga", 0.1674, 0.6656, 0.0569], ["Ga", 0.3337, 0.0002, 0.0587], ["Ga", 0.1668, 0.1681, 0.0583], ["Ga", 0.333, 0.5008, 0.0566], ["Ga", 0.4987, 0.8324, 0.058], ["Ga", 0.5003, 0.3345, 0.0578], ["Ga", 0.6661, 0.6664, 0.0571], ["Ga", 0.8333, 1.0, 0.0575], ["Ga", 0.6677, 0.167, 0.0578], ["Ga", 0.8344, 0.5, 0.0583], ["Ga", 0.0007, 0.8338, 0.0586], ["Ga", 0.001, 0.3334, 0.0576], ["N", 0.0, 0.5, 0.0722], ["N", 0.1667, 0.8333, 0.0722], ["N", 0.0, 0.0, 0.0722], ["N", 0.1667, 0.3333, 0.0722], ["N", 0.3333, 0.6667, 0.0722], ["N", 0.3333, 0.1667, 0.0722], ["N", 0.5, 0.5, 0.0722], ["N", 0.6667, 0.8333, 0.0722], ["N", 0.5, 0.0, 0.0722], ["N", 0.6667, 0.3333, 0.0722], ["N", 0.8333, 0.6667, 0.0722], ["N", 0.8333, 0.1667, 0.0722], ["Ga", 0.0, 0.5, 0.1158], ["Ga", 0.1667, 0.8333, 0.1158], ["Ga", 0.0, 0.0, 0.1158], ["Ga", 0.1667, 0.3333, 0.1158], ["Ga", 0.3333, 0.6667, 0.1158], ["Ga", 0.3333, 0.1667, 0.1158], ["Ga", 0.5, 0.5, 0.1158], ["Ga", 0.6667, 0.8333, 0.1158], ["Ga", 0.5, 0.0, 0.1158], ["Ga", 0.6667, 0.3333, 0.1158], ["Ga", 0.8333, 0.6667, 0.1158], ["Ga", 0.8333, 0.1667, 0.1158], ["N", 0.1667, 0.6667, 0.1301], ["N", 0.3333, 1.0, 0.1301], ["N", 0.1667, 0.1667, 0.1301], ["N", 0.3333, 0.5, 0.1301], ["N", 0.5, 0.8333, 0.1301], ["N", 0.5, 0.3333, 0.1301], ["N", 0.6667, 0.6667, 0.1301], ["N", 0.8333, 1.0, 0.1301], ["N", 0.6667, 0.1667, 0.1301], ["N", 0.8333, 0.5, 0.1301], ["N", 0.0, 0.8333, 0.1301], ["N", 1.0, 0.3333, 0.1301], ["Ga", 0.1667, 0.6667, 0.1737], ["Ga", 0.3333, 1.0, 0.1737], ["Ga", 0.1667, 0.1667, 0.1737], ["Ga", 0.3333, 0.5, 0.1737], ["Ga", 0.5, 0.8333, 0.1737], ["Ga", 0.5, 0.3333, 0.1737], ["Ga", 0.6667, 0.6667, 0.1737], ["Ga", 0.8333, 1.0, 0.1737], ["Ga", 0.6667, 0.1667, 0.1737], ["Ga", 0.8333, 0.5, 0.1737], ["Ga", 0.0, 0.8333, 0.1737], ["Ga", 1.0, 0.3333, 0.1737], ["N", 0.0, 0.5, 0.188], ["N", 0.1667, 0.8333, 0.188], ["N", 0.0, 0.0, 0.188], ["N", 0.1667, 0.3333, 0.188], ["N", 0.3333, 0.6667, 0.188], ["N", 0.3333, 0.1667, 0.188], ["N", 0.5, 0.5, 0.188], ["N", 0.6667, 0.8333, 0.188], ["N", 0.5, 0.0, 0.188], ["N", 0.6667, 0.3333, 0.188], ["N", 0.8333, 0.6667, 0.188], ["N", 0.8333, 0.1667, 0.188], ["Ga", 0.0, 0.5, 0.2316], ["Ga", 0.1667, 0.8333, 0.2316], ["Ga", 0.0, 0.0, 0.2316], ["Ga", 0.1667, 0.3333, 0.2316], ["Ga", 0.3333, 0.6667, 0.2316], ["Ga", 0.3333, 0.1667, 0.2316], ["Ga", 0.5, 0.5, 0.2316], ["Ga", 0.6667, 0.8333, 0.2316], ["Ga", 0.5, 0.0, 0.2316], ["Ga", 0.6667, 0.3333, 0.2316], ["Ga", 0.8333, 0.6667, 0.2316], ["Ga", 0.8333, 0.1667, 0.2316], ["N", 0.1667, 0.6667, 0.2459], ["N", 0.3333, 1.0, 0.2459], ["N", 0.1667, 0.1667, 0.2459], ["N", 0.3333, 0.5, 0.2459], ["N", 0.5, 0.8333, 0.2459], ["N", 0.5, 0.3333, 0.2459], ["N", 0.6667, 0.6667, 0.2459], ["N", 0.8333, 1.0, 0.2459], ["N", 0.6667, 0.1667, 0.2459], ["N", 0.8333, 0.5, 0.2459], ["N", 0.0, 0.8333, 0.2459], ["N", 1.0, 0.3333, 0.2459], ["H", 0.3333, 1.0, 0.2686], ["H", 0.1667, 0.1667, 0.2686], ["H", 0.3333, 0.5, 0.2686], ["H", 0.5, 0.8333, 0.2686], ["H", 0.6667, 0.6667, 0.2686], ["H", 0.6667, 0.1667, 0.2686], ["H", 0.8333, 0.5, 0.2686], ["H", 0.0, 0.8333, 0.2686], ["H", 1.0, 0.3333, 0.2686], ["O", 0.8297, 0.1365, 0.6647], ["O", 0.6993, 0.3376, 0.6645], ["O", 0.1019, 0.3287, 0.8071], ["Hf", 0.1461, 0.7245, 0.7428], ["O", 0.7636, 0.9671, 0.823], ["O", 0.8793, 0.6651, 0.9626], ["O", 0.6838, 0.4812, 0.714], ["O", 0.8468, 0.8176, 0.9226], ["Hf", 0.5016, 0.1849, 0.9399], ["O", 0.8458, 0.3256, 0.7192], ["Hf", 0.9957, 0.3176, 0.9265], ["O", 0.4986, 0.0141, 0.9603], ["Hf", 0.8359, 0.9799, 0.9395], ["O", 0.8659, 0.1657, 0.9583], ["Hf", 0.9883, 0.8204, 0.6896], ["O", 0.9824, 0.1242, 0.9102], ["Hf", 0.8589, 0.0536, 0.8671], ["O", 0.0202, 0.6688, 0.914], ["O", 0.3293, 0.1648, 0.9612], ["Hf", 0.1842, 0.2058, 0.6975], ["O", 0.0175, 0.4951, 0.6669], ["O", 0.1465, 0.9759, 0.7181], ["O", 0.4128, 0.2453, 0.909], ["O", 0.11, 0.857, 0.7695], ["O", 0.166, 0.8599, 0.6677], ["O", 0.9649, 0.4463, 0.9595], ["Hf", 0.6658, 0.3822, 0.8052], ["O", 0.5192, 0.5222, 0.6676], ["O", 0.4752, 0.323, 0.7847], ["O", 0.6864, 0.5664, 0.799], ["O", 0.1563, 0.5115, 0.9188], ["O", 0.1242, 0.1097, 0.7708], ["Hf", 0.4709, 0.5085, 0.7887], ["Hf", 0.0341, 0.6257, 0.8232], ["Hf", 0.5357, 0.3254, 0.7402], ["O", 0.9797, 0.5404, 0.8641], ["O", 0.4932, 0.6487, 0.8997], ["O", 0.6983, 0.9569, 0.9047], ["Hf", 0.593, 0.9981, 0.8239], ["O", 0.3032, 0.1505, 0.6666], ["Hf", 0.6197, 0.622, 0.7026], ["O", 0.0958, 0.5917, 0.782], ["O", 0.6384, 0.8335, 0.6686], ["O", 0.3651, 0.4491, 0.8271], ["Hf", 0.3489, 0.0406, 0.6977], ["Hf", 0.7156, 0.1658, 0.7452], ["O", 0.9803, 0.2861, 0.8717], ["Hf", 0.8268, 0.3381, 0.8632], ["O", 0.4283, 0.0147, 0.845], ["Hf", 0.1851, 0.3156, 0.8513], ["O", 0.8523, 0.6497, 0.6656], ["O", 0.9855, 0.6688, 0.7172], ["Hf", 0.8297, 0.0054, 0.6927], ["Be", 0.9912, 0.8324, 0.7907], ["O", 0.2018, 0.7558, 0.8467], ["O", 0.8585, 0.4202, 0.8187], ["Hf", 0.4448, 0.6286, 0.851], ["Hf", 0.84, 0.505, 0.935], ["Hf", 0.3454, 0.5199, 0.9309], ["Hf", 0.1597, 0.6417, 0.888], ["O", 0.6669, 0.3465, 0.9596], ["Hf", 0.8378, 0.46, 0.6922], ["O", 0.328, 0.672, 0.6667], ["Hf", 0.4344, 0.1728, 0.8684], ["Hf", 0.2072, 0.1776, 0.9261], ["O", 0.8345, 0.3437, 0.909], ["O", 0.6208, 0.3084, 0.8495], ["O", 0.0253, 0.1134, 0.8399], ["O", 0.5063, 0.5042, 0.742], ["O", 0.6501, 0.8691, 0.9597], ["O", 0.2977, 0.2141, 0.8532], ["O", 0.2426, 0.3431, 0.8999], ["O", 0.3502, 0.8129, 0.8948], ["O", 0.9104, 0.2115, 0.767], ["Be", 0.1337, 0.9975, 0.7531], ["O", 0.3244, 0.8517, 0.72], ["O", 0.2403, 0.5332, 0.8619], ["O", 0.6109, 0.0696, 0.7843], ["O", 0.3709, 0.694, 0.9543], ["O", 0.3497, 0.216, 0.7204], ["O", 0.9988, 0.1283, 0.7153], ["O", 0.4648, 0.8137, 0.8436], ["O", 0.4648, 0.9837, 0.6685], ["O", 0.9433, 0.7356, 0.8185], ["O", 0.8904, 0.8882, 0.7879], ["O", 0.5333, 0.147, 0.7237], ["Hf", 0.4872, 0.8409, 0.6953], ["O", 0.6979, 0.3296, 0.7651], ["Hf", 0.7584, 0.7665, 0.822], ["Hf", 0.508, 0.8971, 0.9255], ["O", 0.1857, 0.8541, 0.9618], ["O", 0.1693, 0.3277, 0.9557], ["O", 0.7175, 0.5262, 0.9054], ["O", 0.1364, 0.545, 0.7281], ["O", 0.8226, 0.8487, 0.8649], ["Hf", 0.1846, 0.5006, 0.6876], ["Be", 0.3576, 0.8589, 0.8572], ["Be", 0.37, 0.5196, 0.7351], ["O", 0.9845, 0.9844, 0.6661], ["O", 0.7267, 0.1293, 0.8546], ["O", 0.1592, 0.9986, 0.908], ["O", 0.4704, 0.4929, 0.9572], ["O", 0.3063, 0.5097, 0.768], ["O", 0.0206, 0.0044, 0.9601], ["Hf", 0.0435, 0.8398, 0.9351], ["O", 0.1646, 0.3305, 0.6646], ["O", 0.6228, 0.613, 0.8541], ["O", 0.8054, 0.8053, 0.7082], ["O", 0.2456, 0.3942, 0.717], ["Hf", 0.9764, 0.1048, 0.7945], ["Hf", 0.696, 0.6839, 0.8949], ["Hf", 0.0964, 0.4141, 0.768], ["O", 0.5194, 0.0804, 0.9057], ["O", 0.4569, 0.6651, 0.716], ["O", 0.6643, 0.9858, 0.7192], ["O", 0.5561, 0.7005, 0.8076]]}, "definitions": "The barrier for holes is the channel's valence edge less the insulator's, and that for electrons is the insulator's conduction edge less the channel's. By our own rule, the glass's valence edge passes over one filled level for every 20 anions, which in oxides usually puts it 0.2 to 0.7 eV under the highest, and with nitrogen can put it further. Its conduction edge passes over up to as many empty levels that are spread over fewer than ten atoms.", "run_times": ["r²SCAN and HSE06 on the channel's crystal (4 atoms): 11 s on 16 vCPUs (Intel Xeon).", "melt, quench and vibrations of the glass with PET-MAD, 6 runs (104 atoms): 2,281 to 2,843 s each on 4 vCPUs (AMD EPYC).", "r²SCAN relaxation of the glass in the DFT code, 6 runs (104 atoms): 133 to 531 s each on 16 vCPUs (AMD EPYC).", "levels of the glass in the DFT code, once with HSE06 and twice with dielectric-dependent PBE0, 6 runs (104 atoms): 481 to 760 s each on 16 vCPUs (AMD EPYC).", "melt and quench of the insulator on the channel with PET-MAD, 10 runs (284 atoms): 1,080 to 3,690 s each on 16 vCPUs (AMD EPYC).", "r²SCAN relaxation of the stack in the DFT code, 10 runs (374 atoms): 522 to 1,413 s each on 16 vCPUs (AMD EPYC, Intel Xeon)."]}